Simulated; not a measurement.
{"formula": "RbFe(SeO3)(SeO4)", "space_group": "R-3m", "property": "surface energy and band edges", "of": {"face": "(1 0 -1 4)", "termination": "O (out of SeO), with Se at 1.65 Å, 2 O at 2.12 Å, FeO at 2.30 Å, 2 O at 2.57 Å, O at 3.30 Å, Se (out of SeO) at 3.60 Å and 2 Rb at 3.96 Å beneath it as cut"}, "method": {"name": "r²SCAN+U (U = 2.5 eV on Fe) on a slab", "program": "dft"}, "notes": ["The cut isn't flat, but goes round some atoms.", "The cut breaks 9.8 Rb–O (3.11 to 3.23 Å) and 4.9 Fe–O (1.96 to 2.08 Å) bonds per nm², for the two new faces together.", "With a U, the d or f electrons at a face may have several states, and no other was sought.", "The slab is bare and stoichiometric. A learned potential (PET-OMat) chose its cut and starting positions, from which r²SCAN+U relaxed it, with its middle held.", "The remaining notes are on the crystal's structure and ground state.", "In our tests on oxides, the gap in r²SCAN with a U missed measured ones by 0.5 eV on average, and was about as often too wide as too narrow.", "r²SCAN+U can choose the wrong magnetic order, or give one to a crystal that really has none."], "caution": "Some of these results are doubtful; see the notes after them.", "values": {"surface_energy_J_per_m2": null, "ionisation_energy_eV": null, "electron_affinity_eV": null}, "structure": {"cell": {"a": 5.447, "c": 40.867}, "sites": [["Rb", "3a", 0, 0, 0], ["Rb", "3b", 0, 0, 0.5], ["Fe", "6c", 0, 0, 0.0981], ["Se", "6c", 0, 0, 0.2289], ["Se", "6c", 0, 0, 0.385], ["O", "6c", 0, 0, 0.3455], ["O", "18h", 0.1594, 0.8406, 0.791], ["O", "18h", 0.1646, 0.8354, 0.6012]], "relaxed_in": "r²SCAN+U (U = 2.5 eV on Fe)", "starting_structure": "a measured one from the Crystallography Open Database", "slab": {"atoms": 220, "thickness_A": 21.4, "surface_cell": {"a": 10.89, "b": 15.96, "gamma": 70.0}}}, "ground_state": {"method": "r²SCAN+U", "program": "dft", "energy_above_hull_meV_per_atom": 0, "magnetic_order": "antiferromagnetic"}, "notes_on_the_results": {"notes": ["More than 3.5 Å below the face, neighbouring atoms move 0.8 Å against each other as the slab relaxes, so it may no longer be a piece of this crystal. So its figures are unreliable, and none is given as a value.", "The remaining notes are on the crystal's structure and ground state.", "A non-collinear magnetic order, of which none was calculated, is likely to be lower."], "on_the_method": {"known_error": "None applies, since it gives no value."}}, "run_times": {"this_property": ["The learned potential PET-OMat, first guess at the structure, which DFT may not use (44 atoms): 16 s on 4 vCPUs (AMD EPYC).", "The learned potential PET-OMat, screening and relaxations of candidate slabs, 7 runs: from 9 s (at most 96 atoms) to 13 min (at most 200 atoms, 5 faces) on 16 vCPUs (Intel Xeon), summing to 41 min.", "r²SCAN+U relaxation in a fixed cell, 5 runs (spin-polarised, cell with vacuum): from 4.5 min (88 atoms, 3 k-points, 7 steps) to 22 min (88 atoms, 21 k-points, 6 steps) on 16 vCPUs (Intel Xeon), summing to 60 min.", "r²SCAN+U relaxation in a fixed cell, 2 runs (spin-polarised, cell with vacuum): 14 min (220 atoms, 4 k-points, 13 steps) and 25 min (132 atoms, 21 k-points, 8 steps) on 32 vCPUs (Intel Xeon).", "r²SCAN+U single point, 13 runs (spin-polarised): from 16 s (44 atoms, 32 k-points) to 29 min (132 atoms, 8 k-points, cell with vacuum) on 16 vCPUs, summing to 1.8 h.", "r²SCAN+U single point, 3 runs (132 atoms, 40 k-points, spin-polarised, cell with vacuum): 16 to 65 min each on 32 vCPUs (Intel Xeon), summing to 2.2 h.", "r²SCAN+U single point with band energies, 3 runs (spin-polarised): from 14 s (44 atoms, 15 k-points, bands at 1 k-point) to 27 min (264 atoms, 2 k-points, bands at 10 k-points, cell with vacuum) on 16 vCPUs (Intel Xeon), summing to 50 min.", "HSE06 single point with band energies (44 atoms, 15 k-points, bands at 2 k-points, spin-polarised): 2.1 min on 32 vCPUs (Intel Xeon).", "HSE06 single point, out of memory (176 atoms, 2 k-points, spin-polarised, cell with vacuum): 72 s on 16 vCPUs (Intel Xeon).", "HSE06 single point (88 atoms, 8 k-points, spin-polarised, cell with vacuum): 18 min on 32 vCPUs (Intel Xeon).", "Together these used 170 vCPU-hours.", "These runs were for 4 cuts of its faces together."]}}